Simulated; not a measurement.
{"formula": "La3ZnAlS7", "space_group": "P6_3", "property": "point defect", "of": {"defect": "Al on Zn's site"}, "method": {"name": "DD-RSH-CAM supercell at one k-point, with the atoms held where r²SCAN left them after a search in PBEsol, and corrected for its size", "program": "VASP 6.6.1, with our DFT code for the band gap and the permittivities, and pydefect 0.10.1 for the correction"}, "notes": ["Charges from +1 to −1 were calculated, in a supercell of 48 atoms whose images lie 10.3 Å apart. There, at one mean-value k-point, away from Γ, VASP relaxed eleven defect structures with PBEsol, and then, with r²SCAN, the best at each charge that the defect held. A relaxation stops, often at its first step in the second functional, once it is predicted to gain under 4 meV more in the first or 8 meV in the second, and that gain is counted. One that runs out of steps may have up to 50 meV left. The size correction (after Kumagai and Oba) uses a static permittivity of 14.9 to 16.4 by axis.", "Only the nearest neighbours are listed, so longer bonds may be left out.", "The remaining notes are on the crystal's structure and ground state.", "The gap in r²SCAN is typically 20 to 30% too narrow, by our tests."], "caution": "Some of these results are doubtful; see the notes after them.", "structure": {"cell": {"a": 10.277, "c": 6.118}, "sites": [["La", "6c", 0.1377, 0.3752, 0], ["Zn", "2a", 0, 0, 0.0635], ["Al", "2b", "1/3", "2/3", 0.4189], ["S", "2b", "1/3", "2/3", 0.7827], ["S", "6c", 0.0927, 0.2486, 0.5334], ["S", "6c", 0.1037, 0.5831, 0.2723]], "relaxed_in": "r²SCAN", "starting_structure": "a calculated one from the Materials Project"}, "values": {"host_band_gap_eV": 3.69, "stable_charges": [1, 0, -1], "transition_levels": [{"charges": "+1/0", "above_valence_band_eV": 2.69, "below_conduction_band_eV": 1.0}, {"charges": "0/-1", "above_valence_band_eV": 2.87, "below_conduction_band_eV": 0.81}]}, "ground_state": {"method": "r²SCAN", "program": "our DFT code", "energy_above_hull_meV_per_atom": 7, "magnetic_order": "none"}, "notes_on_the_results": {"notes": ["VASP then ran DD-RSH-CAM on three of the defect's structures and on the perfect cell, with the atoms held. Those are the states that were stable in r²SCAN or might become so, and the hybrid hasn't tested any other charge. The valence-band top is the perfect cell's highest level, moved by r²SCAN's step from its k-point to the true top, and the gap of 3.7 eV is DD-RSH-CAM's by our DFT code. DD-RSH-CAM's share of exact exchange falls from 100% at short range to 16% at long range, which is the inverse of the crystal's electronic permittivity, and is half way between at 0.4 Å.", "As the Fermi level rises through the gap, the defect's charge goes from +1 to 0, then −1. (+1/0) lies 2.69 eV above the valence-band top and 1.00 eV below the conduction-band bottom. (0/−1) lies 2.87 eV above the valence-band top and 0.81 eV below the conduction-band bottom.", "Counting from the valence-band top, the study from r²SCAN's energies, in HSE06's gap of 3.3 eV, has (+1/0) at 2.24 eV; (0/−1) at 2.61 eV. That puts (+1/0) 1.07 eV and (0/−1) 0.70 eV below HSE06's conduction-band bottom.", "At a charge of +1, it has 4 S at 2.26 to 2.47 Å, where Zn had 3 S at 2.24 Å, and lies 0.8 Å off the site. At a charge of 0, with one unpaired electron and 54% of the atoms' spin on one Al and one Zn, it has 3 S at 2.26 Å and 1 Zn at 2.54 Å, where Zn had 3 S at 2.24 Å, and lies 0.4 Å off the site. At a charge of −1, it has 3 S at 2.31 Å and 1 Zn at 2.35 Å, where Zn had 3 S at 2.24 Å, and lies 0.4 Å off the site.", "Much of the conduction-band bottom lies on La, whose 4f levels r²SCAN misplaces, so the defect's levels are less sure than usual.", "The charge 0 is stable by only 0.09 eV, which is within this method's error, so it may not be stable at all.", "The remaining notes are on the crystal's structure and ground state.", "The crystal's relaxation moved far from the starting structure."], "on_the_method": {"known_error": "This sort of defect wasn't checked systematically, but donors' levels deeper than 0.1 eV were 0.4 eV from measured ones on average, and anion vacancies' 0.2 eV."}}, "run_times": {"this_property": ["Our DFT code, r²SCAN DFPT permittivity and Born charges with their ground state (24 atoms, 45 k-points, further k-points of its own for the field's response): 53 s on 16 vCPUs (AMD EPYC).", "Our DFT code, RPA@r²SCAN dielectric matrix at one q-point with its ground state (24 atoms, 2 k-points, 2,334 empty bands, 100 eV screening cutoff): 3.0 min on 16 vCPUs (AMD EPYC).", "Our DFT code, DD-RSH-CAM single point (24 atoms, 36 k-points): 3.4 min on 32 vCPUs (AMD EPYC).", "Our DFT code, DD-RSH-CAM's screened stand-in single point with band energies (24 atoms, 36 k-points, bands at 4 k-points): 4.0 min on 32 vCPUs (AMD EPYC).", "Our DFT code, r²SCAN single point (24 atoms, 36 k-points): 20 s on 4 vCPUs (AMD EPYC).", "Our DFT code, HSE06 single point with band energies (24 atoms, 36 k-points, bands at 4 k-points): 4.5 min on 32 vCPUs (AMD EPYC).", "Our DFT code, r²SCAN single point with band energies (24 atoms, 45 k-points, bands at 4 k-points): 27 s on 4 vCPUs (AMD EPYC).", "Our DFT code, r²SCAN DFPT Γ-point phonons, permittivity and Born charges with their ground state (24 atoms, 45 k-points, further k-points of its own for the field's response): 2.3 min on 16 vCPUs (AMD EPYC).", "pydefect, finite-size charge corrections, 11 runs: 2 to 3 s each on 4 vCPUs (AMD EPYC), summing to 32 s.", "Its runs, timed or not, include those on the perfect crystal, and the semilocal search for the defect's structures."]}}